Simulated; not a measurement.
{"formula": "CaGe", "space_group": "Cmcm", "property": "plasma frequency and Fermi velocity", "method": {"name": "r²SCAN", "program": "The DFT code and BoltzTraP2 26.3.1", "known_error": "In our tests on 28 metals, its plasma frequencies missed the measured ones by 13% in the median and were mostly too high, most of all in the magnets Fe and FeSn, at 1.7 and 2.6 times the measured."}, "notes": ["BoltzTraP2 interpolated the bands from 453 irreducible k-points. The sums over the Fermi surface are at 300 K, without spin–orbit coupling. The plasma frequency is Drude's, unscreened. All electrons are taken to have one mean free path λ, which isn't calculated. Correlations that make electrons heavier are left out.", "The remaining notes are on the crystal's structure and ground state.", "A crystal with this formula and space group has been made, but this one began from another, predicted structure, and needn't have the same arrangement of atoms."], "caution": "The crystal's structure or ground state is in some doubt; see the notes after the results.", "structure": {"cell": {"a": 4.55, "b": 13.316, "c": 6.513}, "sites": [["Ca", "4c", 0, 0.0438, 0.25], ["Ca", "4c", 0, 0.7756, 0.25], ["Ge", "8f", 0, 0.4037, 0.0548]], "relaxed_in": "r²SCAN", "starting_structure": "a calculated one from the Alexandria database"}, "values": {"plasma_frequency_eV": 2.41, "rms_fermi_velocity_1e5_m_per_s": 3.74, "resistivity_times_mean_free_path_1e-16_ohm_m2": 35.0, "lowest_plasma_frequency_eV": 1.61, "highest_plasma_frequency_eV": 2.94, "resistivity_times_mean_free_path_along_best_axis_1e-16_ohm_m2": 27.9, "resistivity_times_mean_free_path_along_worst_axis_1e-16_ohm_m2": 62.7}, "ground_state": {"method": "r²SCAN", "program": "dft", "energy_above_hull_meV_per_atom": 17, "magnetic_order": "none"}, "notes_on_the_results": {"notes": ["The plasma frequency is 2.94 eV along a, 2.49 along c and 1.61 along b, with a root mean square of 2.41. On their own k-mesh, these sums have 0.39 states per eV and atom at the Fermi level.", "The resistivity times λ is 27.9 × 10⁻¹⁶ Ω m² along a, 29.4 along c and 62.7 along b, with a harmonic mean of 35.0.", "The remaining notes are on the crystal's structure and ground state.", "The crystal lies 17 meV per atom above another structure of this formula, one from the Materials Project in space group Cmcm too but with its atoms arranged differently."]}, "run_times": {"this_property": ["r²SCAN single point with band energies (8 atoms, 216 k-points, bands at 72 k-points): 20 s on 4 vCPUs (AMD EPYC).", "r²SCAN single point with band energies, 4 runs (8 atoms, 216 k-points): from 7 s (bands at 192 k-points) to 13 s (bands at 453 k-points) on 16 vCPUs, summing to 41 s.", "BoltzTraP2, band interpolation and Boltzmann transport, 3 runs (8 atoms): from 2 s (4 bands, 72 irreducible k-points) to 3 s (5 bands, 453 irreducible k-points) on 4 vCPUs (Intel Xeon), summing to 7 s.", "Together these used 13 vCPU-minutes."]}}